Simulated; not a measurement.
{"formula": "Sr4AgSn3", "space_group": "Pmm2", "property": "orbital make-up of the electronic states", "method": {"name": "r²SCAN, with Löwdin's projections of the states", "program": "our DFT code", "known_error": "In our tests on 61 crystals, our DFT code and VASP agreed within 0.05 eV on a centre and 1 point on a share nine times in ten, but another choice of orbitals often changes a share by 10 to 60% of itself, and typically moves a centre by 0.1 eV, or by 0.3 for an early metal's d and 0.7 for a metal's p."}, "notes": ["Our DFT code projects the states on free atoms' orbitals, made orthogonal by Löwdin's method, and our own script averages over energy, so counts and shares are approximate.", "A shell's centre is the mean energy of the middle 80% of its filled states, over all its element's atoms, and its marks are the means around their 10% and 90% points. Its count includes its share of the bonds, so a formally empty shell has one too.", "Energies are from the Fermi level, and states are counted down to −12 eV, or −17 for Sn 5s and Sn 5p. A shell may have gaps between its marks, so its centre is a mean and needn't be a level. Weight in a distant band can pull a mark far out, and the centre too.", "Densities of states are of both spins, and are converged to about 5%, except beside narrow peaks and in dips. Those at the Fermi level are averaged over about 0.1 eV, so beside a steep edge they take in its tail.", "The rest of the states lies in shells that aren't named, such as most elements' outer s, or in no orbital, as between the atoms. Most metals' empty p shells aren't projected on, so their neighbours' counts and shares take in part of that weight.", "The empty d shell of Sr is projected on for the shares, and not for the counts.", "The d shell of Sr is wide enough to take in part of the neighbours' states, so its weight at the Fermi level can be too high.", "These states are calculated without spin–orbit coupling, which would split Sn 5p."], "caution": "The crystal's structure or ground state is in some doubt; see the notes after the results.", "structure": {"cell": {"a": 4.674, "b": 4.957, "c": 11.949}, "sites": [["Sr", "1a", 0, 0, 0], ["Sr", "1b", 0, 0.5, 0.4901], ["Sr", "1c", 0.5, 0, 0.7165], ["Sr", "1d", 0.5, 0.5, 0.223], ["Ag", "1a", 0, 0, 0.294], ["Sn", "1b", 0, 0.5, 0.7808], ["Sn", "1c", 0.5, 0, 0.425], ["Sn", "1d", 0.5, 0.5, 0.9347]], "relaxed_in": "r²SCAN", "starting_structure": "a calculated one from the Alexandria database"}, "values": {"filled_shells": {"Ag 4d": {"electrons_per_atom": 9.9, "centre_eV": -4.8, "lower_mark_eV": -4.9, "upper_mark_eV": -4.6}, "Sn 5s": {"electrons_per_atom": 1.7, "centre_eV": -7.16, "lower_mark_eV": -8.9, "upper_mark_eV": -3.9}, "Sn 5p": {"electrons_per_atom": 3.7, "centre_eV": -1.79, "lower_mark_eV": -4.1, "upper_mark_eV": -0.4}}, "states_at_the_fermi_level_per_eV_per_atom": 0.4, "mean_states_per_eV_per_atom_in_ranges_from_the_fermi_level": {"−1.5 to 0 eV": 0.59, "−0.3 to 0 eV": 0.55, "0 to 0.3 eV": 0.45, "0 to 1.5 eV": 0.58}, "shares_at_the_fermi_level_percent": {"Sr 4d": 42, "Sn 5p": 39, "Sn 5s": 2, "Ag 4d": 1, "the rest": 16}, "states_at_the_fermi_level_per_eV_per_atom_of_its_element": {"Sr 4d": 0.34, "Ag 4d": 0.048, "Sn 5s": 0.019, "Sn 5p": 0.42}}, "ground_state": {"method": "r²SCAN", "program": "our DFT code", "energy_above_hull_meV_per_atom": 62, "magnetic_order": "ferromagnetic", "kind_of_order_is_decided_in_this_method": false}, "notes_on_the_results": {"notes": ["Within 1.5 eV of the Fermi level the density of states, per eV and atom and averaged over about 0.1 eV, is highest (0.81) at −1.25 eV. Within 1.5 eV of the Fermi level it is lowest (0.40) at the Fermi level.", "The remaining notes are on the crystal's structure and ground state.", "The magnetic order is undecided, since no order with opposed spins was tried. DFT often gives a metal weak moments that the real one lacks, so this one's may not be real."]}, "run_times": {"this_property": ["Our DFT code, r²SCAN single point with density of states, 2 runs (8 atoms, 168 k-points, 1,092-point k-mesh for the density of states, spin-polarised): 1.8 to 1.9 min each on 16 vCPUs (AMD EPYC).", "Of these, the runs added for the analysis of the shells (methods run: r²SCAN) used 31 vCPU-minutes.", "Of these, the runs added for the analysis of the Fermi level (methods run: r²SCAN) used 29 vCPU-minutes.", "A calculation may also rest on runs that weren't added for it."]}}